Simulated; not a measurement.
{"property": "capture of carriers at a defect's level", "host": "wurtzite GaN", "formula": "GaN", "space_group": "P6_3mc", "defect": "an interstitial Ir", "symbol": "Ir_i", "level": "(0/-1)", "series": ["Capture at the levels of Ir_i in wurtzite GaN", "Capture at the (0/-1) level of Ir_i in wurtzite GaN, alone and with a neighbouring defect", "Capture at the (0/-1) level of interstitials in wurtzite GaN", "Capture at the (0/-1) level of interstitial Ir, in several hosts"], "method": "Every value is calculated by DFT, and not measured, in our plane-wave PAW DFT code. Each is under its method's name: the screened hybrid HSE06; DD-r²SCAN, which is r²SCAN with a share of 1/ε∞ = 0.184 of unscreened exact exchange; the middle-range hybrid HISS; or plain r²SCAN, whose gap is too narrow. The cell has 156 sites, on r²SCAN's lattice, with one mean-value k-point and smooth cutoffs centred on 480 eV (HSE06 and HISS) and 570 eV (DD-r²SCAN and r²SCAN). Each charge's start came from a search of many sites, shapes and spins in r²SCAN and HSE06. HSE06 relaxed those starts. To find two states that a downhill path joins, one charge's structure is then given the other charge and relaxed. Each method relaxed both states at those spins, and followed each along the line through the minima, with closed shells kept unpolarised. Lower electronic states were searched for at both minima's structures, and not at the other points. The points take a looser SCF tolerance than the default, which moved a test's energy by under 0.2 meV. Where the carrier leaves its orbital on the defect, the difference of the two curves is extended as a straight line. Levels have Kumagai and Oba's correction (Phys. Rev. B 89, 195205), and count from that method's own band edges. The ions beyond the cell are added, as a second vibration that a point charge displaces, to the relaxation energies, Huang–Rhys factors, light, barriers and cross-sections. Cross-sections follow Alkauskas, Yan and Van de Walle (Phys. Rev. B 90, 075202), on each method's anharmonic curves. All take HSE06's electron–phonon coupling with the bands within 26 meV of the edge, uncorrected for the cell's charge, and a point charge's Sommerfeld factor at HSE06's harmonic mean mass. That analysis is by our own code. There is no spin–orbit coupling, dispersion term, vibrational entropy or narrowing of the gap by vibrations.", "lab_check": {"result": "This kind missed most of the marks that were set before it was compared with measurements. Only its levels passed. The figures are HSE06's, mostly for Si, Ge and GaN, and no gate oxide or silicon nitride was checked.", "levels": "Passed in HSE06 and DD-r²SCAN, and missed in the other two. 55 of 57 were found, and missed by 0.13 eV on average (10% of the gap), and by up to 0.67. DD-r²SCAN's missed by 0.13, HISS's by 0.18 and r²SCAN's by 0.28. Differences within a host missed by 0.14 eV, which is 90% of their mean size, though those over 0.2 eV had the right sign in 93% of pairs. The only three in oxides (Ga₂O₃ and ZnO) were all about 0.4 eV too shallow (34 to 71% of their depth). HSE06's gaps of GaN and AlN are 8% too narrow, and the other hybrids' 5 to 16% too wide. Oxides' gaps may be further off.", "relaxation_energies": "Missed. 20 were too large by 0.17 eV on average (53% of the measured mean), as an offset and not a factor, and the other hybrids' were larger still. In GaN about 0.07 eV of that comes from how the measured ones are defined. Changes within a host were good to 28%, and those over 0.1 eV had the right sign in 96% of pairs. Ten phonon energies were 37% too low, largely as they leave out the ions beyond the cell.", "light": "Missed. All 16 energies were too low, by 0.45 eV on average (17%; DD-r²SCAN's missed by 12% and HISS's by 11%) and by up to 1.3 in ZnO, though changes over 0.2 eV within a host all had the right sign. Ten widths in GaN were within 11% on average, but their order was unreliable.", "cross_sections": "Missed badly. 30 of 44 got a value. The 16 that release under three times their relaxation energy were off by a median factor of 10, and by up to 10⁵. The other 14 were off by a median factor of about 6,000, and by up to 10¹⁰ or more, nearly all too low, as were all 7 at attractive centres.", "barriers": "Missed. The cross-sections' own had a value for only 11, which missed by 0.02 eV on average, or as much as their size. Of the 16 classical barriers on the curves, 8 were under 0.1 eV, and the rest were 0.12 to 2.3 eV. So a high barrier or a small cross-section here doesn't show that the real capture is slow."}, "known_error": "A random sample, of 69 levels of 25 defects, was repeated in HSE06 in a cell about twice as large, at one k-point. In gaps over 2 eV the levels moved by 0.3% of the gap on average, the relaxation energies by 1.5% of their mean and the barriers by 5% of theirs. In narrower gaps those were 1.3%, 7% and 27%, the last mostly in a few cases. Cross-sections typically moved under twofold, but at worst by over 10⁵ (in Ge). By the later, fuller set of those repeats, about one in nine distances between the minima, and one in seven Huang–Rhys factors, moved by 10% or more. Searching 26 crossings in all coordinates changed their barriers by about 20% of their mean, and lowered 5 by over 0.1 eV. In a small cell, VASP's HSE06 repeated 172 sums of the two relaxation energies to 0.3% of their mean in the wider gaps, and to 0.5% in the narrower. In one more it ended in another electronic state, and was 55% higher. A barrier that rests on an extended curve is rough. Searching 47 defects again, with three times the random moves, found a state that was over 0.1 eV lower at 5 of their 154 stable charges (3%), all in oxides.", "definitions": "Q is the mass-weighted distance along the straight line from the higher charge's minimum (x = 0) to the lower's (x = 1). A charge's relaxation energy is its energy at the other's structure above its own minimum. Its phonon energy is from the cell's curvature along Q about that minimum, and its Huang–Rhys factor counts the phonons in its relaxation. A barrier on the curves is the least classical energy at which the two states meet, with the carrier at its band's edge. Tunnelling or a crossing off the line can make a real activation energy far lower, and a repulsive centre's field adds to it. Marcus's is (released − λ)²/4λ, for the mean relaxation energy λ, where the two are within twofold. A capture is inverted if it releases more than the final charge's relaxation energy. Light's energies are vertical ones, between the level and that band's edge. They're given where they lie in the gap and both charges keep the carrier on the defect, and don't show that it glows. A width is at half height, for a Gaussian. It takes one vibration along the line for all those in the cell, and so is narrower than they would give wherever soft and stiff ones both take part. A cross-section is for direct capture by many phonons alone, into one final structure, and is the coefficient over √(3kT/m), with the density-of-states mass. It leaves out capture through excited or hydrogen-like states, other vibrations, Auger capture and light, so a real one can be far larger. The carrier is taken to be in its band, though many oxides trap holes by themselves. A host's atom between the sites, with an empty site beside it, has sometimes just swung aside by about 1 Å, with its bonds whole. A small v is a vacancy.", "band_gap_eV": {"HSE06": 3.21, "DD-r²SCAN": 3.69, "HISS": 4.06, "r²SCAN": 2.36}, "level_above_valence_band_eV": {"HSE06": 2.59, "DD-r²SCAN": 2.83, "HISS": 3.09, "r²SCAN": 2.03}, "distance_between_the_minima_u½Å": {"HSE06": 1.27, "DD-r²SCAN": 1.89, "HISS": 2.03, "r²SCAN": 1.34}, "longest_move_of_an_atom_Å": {"HSE06": 0.13, "DD-r²SCAN": 0.16, "HISS": 0.11, "r²SCAN": 0.13}, "part_of_each_relaxation_energy_from_ions_beyond_the_cell_eV": 0.14, "states": [{"charge": 0, "net_spin_μB": 1, "structure_in_HSE06": "One Ir lies between the sites, with 3 N at 1.99 to 2.44 Å and 5 Ga at 2.21 to 2.58 Å. Of the host's other atoms, these have drawn apart: N–Ga from 1.95 to 2.80 Å and Ga–N from 1.95 to 2.83 Å.", "relaxation_energy_eV": {"HSE06": 0.59, "DD-r²SCAN": 0.6, "HISS": 0.64, "r²SCAN": 0.55}, "phonon_energy_meV": {"HSE06": 49, "DD-r²SCAN": 34, "HISS": 33, "r²SCAN": 45}, "Huang_Rhys_factor": {"HSE06": 11.0, "DD-r²SCAN": 15.0, "HISS": 17.0, "r²SCAN": 11.0}}, {"charge": -1, "net_spin_μB": 0, "structure_in_HSE06": "One Ir lies between the sites, with 3 N at 2.08 to 2.46 Å and 5 Ga at 2.19 to 2.54 Å. Of the host's other atoms, these have drawn apart: N–Ga from 1.95 to 2.90 Å and Ga–N from 1.95 to 2.94 Å.", "relaxation_energy_eV": {"HSE06": 0.58, "DD-r²SCAN": 0.66, "HISS": 0.66, "r²SCAN": 0.55}, "phonon_energy_meV": {"HSE06": 47, "DD-r²SCAN": 35, "HISS": 32, "r²SCAN": 44}, "Huang_Rhys_factor": {"HSE06": 11.0, "DD-r²SCAN": 16.0, "HISS": 18.0, "r²SCAN": 11.0}}], "electron_capture": {"reaction": "Ir_i(0) + e⁻ → Ir_i(-1)", "centre": "neutral", "energy_released_eV": {"HSE06": 0.62, "DD-r²SCAN": 0.86, "HISS": 0.96, "r²SCAN": 0.33}, "barrier_on_the_curves_eV": {"HSE06": 0.0, "DD-r²SCAN": 0.02, "HISS": 0.03, "r²SCAN": 0.02}, "Marcus's_barrier_eV": {"HSE06": 0.0, "DD-r²SCAN": 0.02, "HISS": 0.04, "r²SCAN": 0.02}, "emitted_light_eV": {"DD-r²SCAN": 0.21, "HISS": 0.3}, "absorbed_light_that_frees_the_carrier_eV": {"HSE06": 1.21, "DD-r²SCAN": 1.47, "HISS": 1.6, "r²SCAN": 0.89}, "doubts_on_the_cross_section": "The coupling along the line is very weak, as it is where symmetry forbids it, so other vibrations, or a band just past the edge, may carry the capture.", "direct_multiphonon_cross_section_at_300_K_cm²": {"HSE06": 8.7e-18, "DD-r²SCAN": 1.4e-17, "HISS": 1e-17, "r²SCAN": 4.1e-18}, "its_range_among_the_hybrids_in_decades": 0.2, "in_HSE06": {"coupling_eV_per_u½Å": 0.002, "coupling_taken_at": "Ir_i(-1)", "Sommerfeld_factor_at_300_K": 1.0, "coefficient_at_300_K_cm³_per_s": 2.3e-10, "cross_section_cm²": {"150 K": 1.3e-17, "450 K": 6.4e-18}, "its_activation_energy_near_300_K_eV": -0.02}}, "hole_capture": {"reaction": "Ir_i(-1) + h⁺ → Ir_i(0)", "centre": "attractive", "energy_released_eV": {"HSE06": 2.59, "DD-r²SCAN": 2.83, "HISS": 3.09, "r²SCAN": 2.03}, "barrier_rests_on_an_extended_curve_in": "HSE06, DD-r²SCAN, HISS and r²SCAN", "barrier_on_the_curves_eV": {"DD-r²SCAN": "over 2.5", "HISS": "over 2.5"}, "Marcus's_barrier_eV": {"HSE06": 1.72, "DD-r²SCAN": 1.92, "HISS": 2.29, "r²SCAN": 1.0}, "emitted_light_eV": {"HSE06": 2.0, "DD-r²SCAN": 2.22, "HISS": 2.46, "r²SCAN": 1.48}, "its_width_at_0_K_eV": {"HSE06": 0.43, "DD-r²SCAN": 0.38, "HISS": 0.39, "r²SCAN": 0.41}, "absorbed_light_that_frees_the_carrier_eV": {"HSE06": 3.17, "DD-r²SCAN": 3.48, "HISS": 3.76}, "doubts_on_the_cross_section": "In HSE06 the capture releases over three times its relaxation energy, where one vibration gives far too little, and other routes usually take over. An attractive centre often captures much faster through its hydrogen-like states.", "direct_multiphonon_cross_section_at_300_K_cm²": {"HSE06": "under 1e-24", "DD-r²SCAN": "under 1e-24", "HISS": "under 1e-24", "r²SCAN": 3.8e-22}, "in_HSE06": {"coupling_eV_per_u½Å": 0.02, "coupling_taken_at": "Ir_i(0)", "Sommerfeld_factor_at_300_K": 12.0}}, "agreement_between_methods": {"the_level_lies": {"in the gap's upper half": "HSE06, DD-r²SCAN, HISS and r²SCAN"}, "the_lower_barrier_on_the_curves_is": {"the electron's": "HSE06, DD-r²SCAN, HISS and r²SCAN"}, "the_electron's_capture_is": {"inverted": "HSE06, DD-r²SCAN and HISS", "not inverted": "r²SCAN"}, "the_hole's_capture_is": {"inverted": "HSE06, DD-r²SCAN, HISS and r²SCAN"}, "range_of_λ_among_the_hybrids_as_percent_of_its_mean": 11}, "atoms_in_HSE06": {"orbital_that_takes_the_carrier": "By Löwdin's projections at x = 0.5 and one k-point, which can make like atoms differ, it has 49% on Ir1 (mostly d), 16% on N1 (mostly p) and 15% on N2 (mostly p), and 1% on the half of the atoms that is furthest from the defect.", "bonds_and_near_distances_that_change_most_Å_from_0_to_-1": ["N1–Ir1 1.985 → 2.080", "N2–Ir1 1.995 → 2.086", "Ga2–N1 2.026 → 1.951", "N2–Ga3 2.023 → 1.954", "Ga5–Ir1 2.584 → 2.542", "Ga4–Ir1 2.579 → 2.537"], "columns": "atom | place at x = 0, in Å from the defect's middle | move to x = 1, in Å | moments at x = 0 and 1, in μB | Bader charges likewise", "nearest_atoms": ["Ir1 | 0.00 0.00 0.00 | 0.00 0.00 0.01 | 0.50 0.00 | -0.21 -0.50", "N1 | 0.76 -1.83 -0.06 | 0.12 -0.05 -0.01 | 0.17 0.00 | -1.50 -1.57", "N2 | -1.22 1.58 -0.04 | 0.01 0.12 -0.01 | 0.16 0.00 | -1.51 -1.57", "Ga1 | -1.69 -0.95 1.06 | 0.00 0.00 -0.03 | 0.00 0.00 | 1.37 1.31", "Ga2 | 2.18 -0.69 0.83 | -0.02 -0.01 -0.03 | 0.02 0.00 | 1.63 1.65", "Ga3 | 0.48 2.24 0.83 | -0.01 -0.02 -0.03 | 0.02 0.00 | 1.63 1.65", "N3 | 2.11 1.23 0.07 | 0.02 0.01 -0.01 | 0.04 0.00 | -1.63 -1.65", "Ga4 | 0.42 -1.61 -1.97 | 0.01 0.02 0.05 | 0.01 0.00 | 1.69 1.67", "Ga5 | -1.20 1.19 -1.96 | 0.02 -0.01 0.05 | 0.01 0.00 | 1.69 1.68"]}, "curves_in_HSE06": {"columns": "x | Q in u½Å | the cell's energy in eV above its own minimum, of Ir_i(0) | of Ir_i(-1). Brackets mark a point that the curve leaves out, as one charge's electrons are changing their state there or before it, and a dash one that wasn't obtained.", "points": ["-2.30 | -2.92 | 2.596 | (4.318)", "-1.69 | -2.15 | 1.401 | (3.058)", "-1.12 | -1.42 | 0.605 | 1.943", "-0.55 | -0.70 | 0.145 | 1.052", "0.00 | 0.00 | 0.000 | 0.438", "0.25 | 0.32 | 0.029 | 0.246", "0.50 | 0.64 | 0.114 | 0.109", "0.75 | 0.95 | 0.254 | 0.027", "1.00 | 1.27 | 0.444 | 0.000", "1.57 | 1.99 | 1.052 | 0.137", "2.19 | 2.78 | 1.970 | 0.593", "2.84 | 3.61 | (3.172) | 1.389", "3.54 | 4.51 | – | 2.586"]}, "repeats": {"HSE06_in_72_sites_at_one_k_point": {"level_above_valence_band_eV": 2.58, "distance_u½Å": 1.53, "relaxation_energies_eV": [0.59, 0.61], "barriers_eV": {"electron": 0.0}, "sum_of_that_cell's_own_two_relaxation_energies_at_those_structures_eV": {"HSE06 in our DFT code": 0.827, "HSE06 in VASP 6.6.1, at 600 eV": 0.823}}}, "host_crystal": {"primitive_cell_Å": ["3.1839 0.0000 0.0000", "-1.5920 2.7574 0.0000", "0.0000 0.0000 5.1846"], "supercell_matrix": [[3, -1, 1], [-2, -3, 2], [1, -2, -2]], "nearest_image_Å": 12.6, "means_over_directions_in_r²SCAN": {"optical_permittivity": 5.43, "static_permittivity": 9.95, "mean_longitudinal_optical_phonon_meV": 91}, "masses_of_one_band_and_valley_in_HSE06": {"electron": {"density_of_states": 0.2, "harmonic_mean": 0.2}, "hole": {"density_of_states": 1.4, "harmonic_mean": 0.51}}}, "run_times": ["HSE06 relaxation and search for lower electronic states in our DFT code, 3 runs (157 atoms): 29 to 68 s each on one H100.", "HSE06 in our DFT code: both charges' relaxations, the points of both curves, and the searches for lower electronic states, 2 runs (73 to 157 atoms): 95 to 266 s each on one H100.", "HSE06 relaxation of the perfect supercell, and band edges in the primitive cell, in our DFT code (156 atoms): 19 s on one H200.", "HSE06 electron–phonon couplings with the band edges in our DFT code (157 atoms): 141 s on one H100.", "DD-r²SCAN in our DFT code: both charges' relaxations, the points of both curves, and the searches for lower electronic states (157 atoms): 307 s on one H100.", "DD-r²SCAN relaxation of the perfect supercell, and band edges in the primitive cell, in our DFT code (156 atoms): 23 s on one H200.", "HISS in our DFT code: both charges' relaxations, the points of both curves, and the searches for lower electronic states (157 atoms): 286 s on one H100.", "HISS relaxation of the perfect supercell, and band edges in the primitive cell, in our DFT code (156 atoms): 28 s on one H200.", "r²SCAN in our DFT code: both charges' relaxations, the points of both curves, and the searches for lower electronic states (157 atoms): 588 s on 32 vCPUs (AMD EPYC).", "r²SCAN relaxation of the perfect supercell, and band edges in the primitive cell, in our DFT code (156 atoms): 24 s on 32 vCPUs (AMD EPYC).", "HSE06 relaxation of the perfect supercell, and band edges in the primitive cell, in our DFT code (72 atoms): 15 s on one H100."]}